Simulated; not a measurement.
{"formula": "C15H17NO2", "space_group": "P-1", "property": "effective masses", "method": {"name": "r²SCAN+rVV10 without spin–orbit coupling or phonons, as the bare bands' conductivity masses, averaged over each edge's carriers at 300 K", "program": "The DFT code and BoltzTraP2 26.3.1"}, "notes": ["A carrier's mass is the harmonic mean over directions.", "The distance to the next band is the least at one k-point, among the states within 0.1 eV of the edge.", "A density-of-states mass gives the effective density of states at 300 K, and can lie under the conductivity mass where a band isn't parabolic.", "Values are capped at 50 mₑ. A heavier mass is only rough, and the interpolation's noise can make it far too light.", "Coordinates of k are in the reciprocal axes of the conventional cell.", "The remaining notes are on the crystal's structure and ground state.", "In a crystal of molecules, the gap in r²SCAN+rVV10 was typically 35 to 45% narrower than by G₀W₀ in our tests."], "caution": "Some of these results are doubtful; see the notes after them.", "structure": {"cell": {"a": 7.172, "b": 7.13, "c": 13.165, "alpha": 92.18, "beta": 90.79, "gamma": 117.46}, "sites": [["C", "2i", 0.0529, 0.2329, 0.4127], ["C", "2i", 0.0999, 0.4875, 0.639], ["C", "2i", 0.1634, 0.83, 0.5723], ["C", "2i", 0.1808, 0.4254, 0.3757], ["C", "2i", 0.1841, 0.3394, 0.6674], ["C", "2i", 0.2161, 0.8776, 0.8816], ["C", "2i", 0.2207, 0.9982, 0.0648], ["C", "2i", 0.2244, 0.8501, 0.9935], ["C", "2i", 0.2295, 0.9718, 0.1687], ["C", "2i", 0.2331, 0.6795, 0.6007], ["C", "2i", 0.2386, 0.6753, 0.0296], ["C", "2i", 0.2418, 0.7959, 0.2039], ["C", "2i", 0.2463, 0.6478, 0.133], ["C", "2i", 0.2596, 0.7718, 0.316], ["C", "2i", 0.301, 0.4009, 0.7712], ["H", "2i", 0.0603, 0.1765, 0.6668], ["H", "2i", 0.1382, 0.9732, 0.8644], ["H", "2i", 0.1216, 0.134, 0.4373], ["H", "2i", 0.1925, 0.382, 0.8319], ["H", "2i", 0.2094, 0.1352, 0.0384], ["H", "2i", 0.1339, 0.725, 0.8394], ["H", "2i", 0.2257, 0.0882, 0.2233], ["H", "2i", 0.2402, 0.8934, 0.36], ["H", "2i", 0.2419, 0.5583, 0.9756], ["H", "2i", 0.2553, 0.5094, 0.159], ["H", "2i", 0.2907, 0.3421, 0.6084], ["H", "2i", 0.3476, 0.4794, 0.3681], ["H", "2i", 0.375, -0.0431, 0.8528], ["H", "2i", 0.3739, 0.2994, 0.7859], ["H", "2i", 0.4156, 0.7921, 0.3378], ["H", "2i", 0.4234, 0.5654, 0.7745], ["H", "2i", 0.503, 0.8479, 0.5443], ["O", "2i", 0.2901, 0.0028, 0.5351], ["O", "2i", 0.4352, 0.7247, 0.5871], ["N", "2i", 0.1084, 0.563, 0.3501]], "relaxed_in": "r²SCAN+rVV10", "starting_structure": "a measured one from the Crystallography Open Database"}, "values": {"electron_mass_mₑ": 13, "electron_masses_by_direction_mₑ": {"at 15° from the normal to the ac plane": 9.4, "at 22° from [1−10]": 11, "at 17° from c": 29}, "electron_density_of_states_mass_mₑ": 9.0, "effective_density_of_conduction_states_at_300_K_per_cm3": 6.8e+20, "conduction_bottom_at": "zone-boundary point k = (0.5, 0, 0)", "distance_to_the_next_conduction_band_eV": 0.01, "hole_mass_mₑ": 11, "hole_masses_by_direction_mₑ": {"at 4° from [110]": 3.8, "at 4° from [1−10]": 48, "normal to the ab plane": "over 50"}, "hole_density_of_states_mass_mₑ": 9.0, "effective_density_of_valence_states_at_300_K_per_cm3": 6.8e+20, "valence_top_at": "zone-boundary point k = (0.5, 0, −0.5)", "distance_to_the_next_valence_band_eV": 0.06}, "ground_state": {"method": "r²SCAN+rVV10", "program": "dft", "energy_above_hull_meV_per_atom": 147, "magnetic_order": "none"}, "notes_on_the_results": {"notes": ["The valence band comes within 0.02 eV of its top at the zone-boundary point k = (0.5, 0, 0) too.", "Holes, whose edge lies at the zone-boundary point k = (0.5, 0, −0.5): 3.83 mₑ at 4° from [110], 47.5 at 4° from [1−10] and 570 normal to the ab plane, with a harmonic mean of 10.6. Their band comes within 0.02 eV of that edge at the zone-boundary point k = (0.5, 0, 0), where the gap counts as direct. Their density-of-states mass, with all bands and valleys, is 8.98 mₑ. At the edge's own wavevector, the next band lies 0.10 eV lower. Among the states within 0.1 eV of the edge, that vertical distance falls to about 0.06 eV.", "HSE06 puts the conduction bottom at zone-boundary point k = (0.5, 0, −0.5), so the electrons' masses may differ from these.", "The remaining notes are on the crystal's structure and ground state.", "Its volume ends 6% smaller than in the measured structure from which it began. The calculation leaves out thermal and zero-point expansion."], "on_the_method": {"known_error": "We have no test on crystals of molecules or on bands as narrow as its electrons' and holes', whose masses depend strongly on the functional, and whose real carriers often hop as small polarons."}}, "run_times": {"this_property": ["r²SCAN+rVV10 single point with band energies, 5 runs (70 atoms, 18 k-points): from 7 s (bands at 1 k-point) to 70 s (bands at 320 k-points) on 16 vCPUs, summing to 3.1 min.", "BoltzTraP2, band interpolation and Boltzmann transport (70 atoms, 9 bands, 317 irreducible k-points): 4 s on 4 vCPUs (AMD EPYC).", "Together these used 50 vCPU-minutes."]}}